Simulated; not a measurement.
{"formula": "TlCeNiF6", "space_group": "P-31c", "property": "refractive index and optical absorption", "method": {"name": "r²SCAN+U by independent particles, moved to HSE06's gap, without excitons, local fields, phonons or spin–orbit coupling", "program": "dft", "known_error": "We have no test on magnets, and in our tests on 54 other crystals with direct gaps over 1.2 eV, it missed the refractive index measured below the gap by 3% on average."}, "notes": ["In a magnet one shift for all transitions is crude, and those within an ion's own shell, which colour many such crystals, are missing. With Tl, spin–orbit coupling could lower the edge by anything from almost nothing to about 1.2 eV, and no value from this spectrum is corrected for that. If p, d or f levels of Tl form a band edge, spin–orbit coupling mixes them, which can brighten a weak or forbidden transition, though not one that parity forbids, and can shrink the spread between polarisations. r²SCAN+U misplaces the f levels of Ce, so the transitions from or to them are unreliable.", "Spin–orbit coupling, which is left out, splits a partly filled f shell, and may change the gap and this spectrum markedly.", "The onsets share the error of HSE06's gap. In our tests on 44 magnetic insulators of 3d metals, HSE06 missed the measured gap, mostly an edge of absorption, by 0.7 eV on average, and was usually too wide.", "The remaining notes are on the crystal's structure and ground state.", "In our tests on five chlorides and bromides, the gap in r²SCAN with a U was up to 1.5 eV too narrow. We have tested no fluoride, whose gap may be several eV too narrow.", "r²SCAN+U can choose the wrong magnetic order, or give one to a crystal that really has none."], "caution": "The crystal's structure or ground state is in some doubt; see the notes after the results.", "values": {"refractive_index_at_long_wavelengths": 1.53, "electronic_permittivity": 2.34, "refractive_index_at_589_nm": 1.54, "refractive_index_at_589_nm_by_polarisation": {"across c": 1.55, "along c": 1.53}, "birefringence_at_long_wavelengths": 0.023, "birefringence_at_589_nm": 0.024, "abbe_number": 60, "onset_of_direct_absorption_at_1_per_μm_eV": 6.02, "onset_above_band_gap_eV": 1.9, "onset_of_direct_absorption_at_10_per_μm_eV": 7.75, "direct_absorption_at_589_nm_per_μm": 0, "efficiency_of_an_ideal_solar_cell_0.5_μm_thick_by_direct_absorption_percent": 0.0}, "structure": {"cell": {"a": 5.865, "c": 11.364}, "sites": [["Tl", "2b", 0, 0, 0], ["Ce", "2c", "1/3", "2/3", 0.25], ["Ni", "2d", "2/3", "1/3", 0.25], ["F", "12i", 0.0372, 0.3921, 0.6509]], "relaxed_in": "r²SCAN+U (U = 1 eV on Ce and 2.4 eV on Ni)", "starting_structure": "a calculated one from the Alexandria database"}, "ground_state": {"method": "r²SCAN+U", "program": "dft", "energy_above_hull_meV_per_atom": 134, "magnetic_order": "ferromagnetic", "kind_of_order_is_decided_in_this_method": false}, "notes_on_the_results": {"notes": ["Every transition is moved up by 2.14 eV, which makes the least direct gap 4.42 eV, as in HSE06. The band gap in HSE06 is 4.11 eV, and without a phonon or the flip of a spin nothing is absorbed between the two.", "The transition across r²SCAN+U's least direct gap, at M, is forbidden or nearly so: its Kane energy 2|p|²/m is under 0.01 eV. No transition at that point up to 3.0 eV higher has a mean Kane energy of 1 eV.", "Direct absorption that is under 1 per μm, but can still matter in a thick piece, begins at the least direct gap of 4.42 eV.", "Some polarisation reaches 1 per μm at 5.96 eV, and at 6.08 eV all of them do, a spread of 0.13 eV. By axis, it is first reached at 6.08 eV across c and 5.96 eV along c.", "Up to 11 eV, the mean ε₂, smoothed by 0.1 eV, has peaks of 0.37 at 7.4 eV and 2.8 at 9.8 eV.", "The remaining notes are on the crystal's structure and ground state.", "The magnetic order is undecided, since the lowest states are too close to rank with confidence."]}, "run_times": {"this_property": ["HSE06 single point with band energies (18 atoms, 32 k-points, bands at 2 k-points, spin-polarised): 3.9 min on 16 vCPUs (Intel Xeon).", "r²SCAN+U single point with independent-particle optics, 2 runs (18 atoms, 150 k-points, spin-polarised): 69 s (1 k-point for the optics, 63 empty bands) and 14 min (101 empty bands, k·p interpolation between the k-points) on 16 vCPUs (Intel Xeon).", "Together these used 5.0 vCPU-hours."]}}